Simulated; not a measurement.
{"formula": "TaV3Ga2", "space_group": "C2/m", "property": "orbital make-up of the electronic states", "method": {"name": "r²SCAN, with Löwdin's projections of the states", "program": "our DFT code", "known_error": "In our tests on 61 crystals, our DFT code and VASP agreed within 0.05 eV on a centre and 1 point on a share nine times in ten, but another choice of orbitals often changes a share by 10 to 60% of itself, and typically moves a centre by 0.1 eV, or by 0.3 for an early metal's d and 0.7 for a metal's p."}, "notes": ["Our DFT code projects the states on free atoms' orbitals, made orthogonal by Löwdin's method, and our own script averages over energy, so counts and shares are approximate.", "A shell's centre is the mean energy of the middle 80% of its filled states, over all its element's atoms, and its marks are the means around their 10% and 90% points. Its count includes its share of the bonds, so a formally empty shell has one too.", "Energies are from the Fermi level, and states are counted down to −17 eV. A shell may have gaps between its marks, so its centre is a mean and needn't be a level. Weight in a distant band can pull a mark far out, and the centre too.", "Densities of states are of both spins, and are converged to about 5%, except beside narrow peaks and in dips. Those at the Fermi level are averaged over about 0.1 eV, so beside a steep edge they take in its tail.", "The rest of the states lies in shells that aren't named, such as most elements' outer s, or in no orbital, as between the atoms. Most metals' empty p shells aren't projected on, so their neighbours' counts and shares take in part of that weight.", "These states are calculated without spin–orbit coupling, which would split Ta 5d."], "structure": {"cell": {"a": 12.621, "b": 4.252, "c": 8.797, "beta": 132.26}, "sites": [["Ta", "4i", 0.0884, 0, 0.4624], ["V", "4i", 0.0788, 0, 0.9395], ["V", "4i", 0.2607, 0, 0.8689], ["V", "4i", 0.4246, 0, 0.7992], ["Ga", "4i", 0.2277, 0, 0.3293], ["Ga", "4i", 0.3986, 0, 0.2587]], "relaxed_in": "r²SCAN", "starting_structure": "a calculated one from the Alexandria database"}, "values": {"filled_shells": {"Ta 5d": {"electrons_per_atom": 4.1, "centre_eV": -2.16, "lower_mark_eV": -5.4, "upper_mark_eV": -0.5}, "V 3d": {"electrons_per_atom": 3.9, "centre_eV": -1.46, "lower_mark_eV": -3.5, "upper_mark_eV": -0.4}, "Ga 4s": {"electrons_per_atom": 1.1, "centre_eV": -7.22, "lower_mark_eV": -9.3, "upper_mark_eV": -3.3}, "Ga 4p": {"electrons_per_atom": 2.5, "centre_eV": -3.19, "lower_mark_eV": -6.7, "upper_mark_eV": -1.0}}, "states_at_the_fermi_level_per_eV_per_atom": 0.51, "mean_states_per_eV_per_atom_in_ranges_from_the_fermi_level": {"−1.5 to 0 eV": 1.09, "−0.3 to 0 eV": 0.6, "0 to 0.3 eV": 0.55, "0 to 1.5 eV": 0.71}, "shares_at_the_fermi_level_percent": {"V 3d": 74, "Ta 5d": 15, "Ga 4p": 6, "Ga 4s": 1, "the rest": 5}, "states_at_the_fermi_level_per_eV_per_atom_of_its_element": {"Ta 5d": 0.45, "V 3d": 0.75, "Ga 4s": 0.009, "Ga 4p": 0.086}}, "ground_state": {"method": "r²SCAN", "program": "our DFT code", "energy_above_hull_meV_per_atom": 129, "magnetic_order": "none"}, "notes_on_the_results": {"notes": ["Within 1.5 eV of the Fermi level the density of states, per eV and atom and averaged over about 0.1 eV, is highest (1.50) at −1.05 eV. It stays above half of that from −2.43 to −0.28 eV, which reaches beyond those 1.5 eV. Within 1.5 eV of the Fermi level it is lowest (0.48) at +0.05 eV."]}, "run_times": {"this_property": ["Our DFT code, r²SCAN single point with density of states (12 atoms, 9×9×9 k-mesh, 17×17×17 k-mesh for the density of states): 79 s on 16 vCPUs (AMD EPYC)."]}}